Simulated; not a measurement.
{"formula": "Bi3MnSe6", "space_group": "P2_1/m", "property": "Bader charges", "method": {"name": "r²SCAN+rVV10, with Bader's analysis of the density", "program": "our DFT code", "known_error": "In our tests on over 100 crystals, our DFT code's and VASP's mean charges of an element differed by 0.01 e in the median, and by about 0.3 e at most, in perchlorates, where our DFT code's match a calculation with all the electrons."}, "notes": ["Sites are numbered by element in the order of the structure's list, and are given only where an element's atoms differ by 0.05 e or more.", "A Bader charge is not an oxidation state: in a salt it's usually smaller, and in an alloy it also counts how the atoms share the space.", "Our own script averages the atoms' charges, and gives any maximum of the density on a bond between two like atoms of a non-metal or metalloid to those atoms.", "Electrons between the atoms, as in an electride, count as an atom's unless the density has a maximum there.", "The values leave out spin–orbit coupling.", "The remaining notes are on the crystal's structure and ground state.", "Without a U, r²SCAN+rVV10 can turn an insulating sulfide or selenide with moments into a metal, as r²SCAN did GaV₄S₈ in our tests, though most such metals had no gap in HSE06 either.", "r²SCAN+rVV10 can give a metal moments that are too large, or that the real one lacks, and can choose the wrong order."], "structure": {"cell": {"a": 10.058, "b": 4.02, "c": 13.907, "beta": 103.89}, "sites": [["Bi", "2e", 0.1162, 0.25, 0.1287], ["Bi", "2e", 0.3475, 0.25, 0.8945], ["Bi", "2e", 0.6473, 0.25, 0.4515], ["Mn", "2e", 0.0485, 0.25, 0.6229], ["Se", "2e", 0.121, 0.25, 0.4646], ["Se", "2e", 0.4508, 0.25, 0.1035], ["Se", "2e", 0.5311, 0.25, 0.6366], ["Se", "2e", 0.7927, 0.25, 0.2976], ["Se", "2e", 0.8438, 0.25, 0.035], ["Se", "2e", 0.8886, 0.25, 0.7367]], "relaxed_in": "r²SCAN+rVV10", "starting_structure": "a calculated one from the Alexandria database"}, "values": {"mean_charges_e": {"Bi": 1.12, "Mn": 1.18, "Se": -0.76}, "charges_of_unlike_sites_e": {"Se1": -0.8, "Se2": -0.69, "Se3": -0.69, "Se4": -0.87, "Se5": -0.79, "Se6": -0.71}, "mean_basin_volumes_Å3": {"Bi": 24.7, "Mn": 11.8, "Se": 31.2}}, "ground_state": {"method": "r²SCAN+rVV10", "program": "our DFT code", "energy_above_hull_meV_per_atom": 64, "magnetic_order": "ferromagnetic"}, "run_times": {"this_property": ["Our DFT code, r²SCAN+rVV10 single point with Bader charges (20 atoms, 192 k-points, spin-polarised): 2.6 min on 16 vCPUs (AMD EPYC)."]}}